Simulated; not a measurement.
{"formula": "KGaSe2", "space_group": "C2/c", "property": "effective masses", "method": {"name": "r²SCAN+rVV10 without spin–orbit coupling or phonons, as the bare bands' conductivity masses, averaged over each edge's carriers at 300 K", "program": "The DFT code and BoltzTraP2 26.3.1", "known_error": "In our tests against HSE06 with spin–orbit coupling, r²SCAN's mean masses were 8% off for the electrons of 12 semiconductors and 13% off for the holes of nine, which were mostly too light."}, "notes": ["A carrier's mass is the harmonic mean over directions.", "The distance to the next band is the least at one k-point, among the states within 0.1 eV of the edge.", "Spin–orbit coupling splits a degenerate valence top, and can make the holes' density-of-states mass lighter.", "Values are capped at 50 mₑ. A heavier mass is only rough, and the interpolation's noise can make it far too light.", "The remaining notes are on the crystal's structure and ground state.", "The gap in r²SCAN+rVV10 is typically 20 to 30% too narrow, by our tests."], "values": {"electron_mass_mₑ": 0.25, "electron_masses_by_direction_mₑ": {"at 3° from the normal to the ab plane": 0.37, "across that direction": 0.22}, "electron_density_of_states_mass_mₑ": 0.25, "effective_density_of_conduction_states_at_300_K_per_cm3": 3.1e+18, "conduction_bottom_at": "Γ", "distance_to_the_next_conduction_band_eV": 0.32, "hole_mass_mₑ": 1.6, "hole_masses_by_direction_mₑ": {"along a": 1.1, "along b": 1.1, "normal to the ab plane": "over 50"}, "hole_density_of_states_mass_mₑ": 3.1, "effective_density_of_valence_states_at_300_K_per_cm3": 1.4e+20, "valence_top_at": "Γ", "distance_to_the_next_valence_band_eV": 0.0}, "structure": {"cell": {"a": 10.878, "b": 10.877, "c": 15.364, "beta": 100.21}, "sites": [["K", "8f", 0.0357, 0.1872, 0.3912], ["K", "8f", 0.216, 0.438, 0.1137], ["Ga", "8f", 0.1018, 0.1889, 0.6624], ["Ga", "8f", 0.1456, 0.4363, 0.8375], ["Se", "4e", 0, 0.4279, 0.25], ["Se", "4e", 0, 0.9468, 0.25], ["Se", "8f", 0.0464, 0.3129, 0.9354], ["Se", "8f", 0.2042, 0.0624, 0.5669], ["Se", "8f", 0.2405, 0.1876, 0.2499]], "relaxed_in": "r²SCAN+rVV10", "starting_structure": "a calculated one from the Materials Cloud three-dimensional crystals database, as copied in the data set Massive Atomic Diversity"}, "ground_state": {"method": "r²SCAN+rVV10", "program": "dft", "energy_above_hull_meV_per_atom": 0, "magnetic_order": "none"}, "notes_on_the_results": {"notes": ["Holes, whose edge lies at Γ: 1.05 mₑ along a, 1.05 along b and 130 normal to the ab plane, with a harmonic mean of 1.57. Their density-of-states mass, with all bands and valleys, is 3.11 mₑ. Two bands meet at the edge, to within 5 meV."]}, "run_times": {"this_property": ["r²SCAN+rVV10 single point with band energies, 7 runs (32 atoms, 16 k-points): from 13 s (bands at 1 k-point) to 2.7 min (bands at 320 k-points) on 16 vCPUs (AMD EPYC), summing to 11 min.", "BoltzTraP2, band interpolation and Boltzmann transport (32 atoms, 12 bands, 578 irreducible k-points): 14 s on 4 vCPUs (AMD EPYC).", "Together these used 2.9 vCPU-hours."]}}